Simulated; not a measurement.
{"formula": "YRh2Sn", "space_group": "I4/mmm", "property": "Mössbauer parameters", "of": {"nucleus": "119Sn"}, "method": {"name": "r²SCAN", "program": "dft", "known_error": "In our tests its isomer shifts missed 27 measured ones by 0.12 mm/s on average, and its splittings were typically a quarter off, and too large for tin(II)."}, "notes": ["The parameters are for atoms at rest. Velocities are for the γ ray of 23.87 keV. The splitting has the sign of eQVzz, for the excited level's tabulated quadrupole moment Q of −132 mb (Stone, IAEA, INDC(NDS)-0833, 2021).", "The isomer shift is against CaSnO₃ or SnO₂, from the density at the nucleus by a straight line that is fitted to the measured shifts of 27 sites. How well it ranks similar crystals hasn't been tested.", "Spin–orbit coupling is left out, which can move the gradients at and beside Sn. In our tests it moved some heavy elements' by next to nothing, and Bi's in Bi₂Se₃ by over half."], "structure": {"cell": {"a": 4.498, "c": 7.117}, "sites": [["Y", "2a", 0, 0, 0], ["Rh", "4d", 0, 0.5, 0.25], ["Sn", "2b", 0, 0, 0.5]], "relaxed_in": "r²SCAN", "starting_structure": "a calculated one from the Open Quantum Materials Database"}, "values": {"sites": {"Sn": {"isomer_shift_mm_per_s": 1.52, "quadrupole_splitting_mm_per_s": 0.07, "Vzz_1e21_V_per_m2": -0.79, "asymmetry": 0, "Vzz_axis": "along c"}}}, "ground_state": {"method": "r²SCAN", "program": "dft", "energy_above_hull_meV_per_atom": 0, "magnetic_order": "none"}, "notes_on_the_results": {"notes": ["By Löwdin's projections, Sn's valence shell holds 1.29 s and 2.81 p electrons, of which the p orbital along the axis of Vzz holds 0.96 electrons, and the two across it 0.92 each on average. These counts move charge from anions to cations, so they compare only between sites with like neighbours, and to about 0.03 electron. In our tests an imbalance of under 0.2 electron followed the gradient poorly. In a few test crystals an s electron was worth about +3.6 mm/s of shift, and a p electron −0.4."]}, "run_times": {"this_property": ["r²SCAN single point with electric field gradients (4 atoms, 25×25×25 k-mesh): 17 s on 16 vCPUs (AMD EPYC).", "r²SCAN single point with electric field gradients (4 atoms, 5,488 k-points): 28 s on 4 vCPUs (AMD EPYC).", "r²SCAN single point (4 atoms, 15×15×15 k-mesh): 23 s on 4 vCPUs (AMD EPYC).", "Together these used 7.9 vCPU-minutes."]}}